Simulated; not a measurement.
{"formula": "Zr10Ga3Bi3", "space_group": "P-62m", "property": "relaxed structure and formation energy", "method": {"name": "r²SCAN", "program": "our DFT code", "known_error": "On alloys and other crystals with few anions or none in our tests, it missed measured formation enthalpies by 0.05 eV per atom and volumes by 1.5% on average. Its competing phases and elements may have used any of our builds. Put on one zero, their energies agreed within 0.13 meV per atom in nine of ten, but about one magnetic run in fifty ended in another state."}, "notes": ["A learned potential took the relaxation's first steps, and DFT finished it. No distortion of lower symmetry was looked for, except any that an order of spins or orbitals brings, so the crystal may be unstable against one.", "The values with spin–orbit coupling rest on a further run, with no atom moved. All the others leave it out. In our tests on six compounds, our DFT code and VASP differed by 0.01 eV per atom on average in the coupling's effect on the formation energy.", "The hull is built from a list of measured and predicted phases of these elements, in the same method. Most of those were relaxed by a learned potential and then loosely by DFT, which in a few left the potential's cell as it was.", "In our tests the cohesive energies of 22 transition metals missed by 0.4 eV per atom on average, and a compound carries its elements' errors in proportion.", "Without spin–orbit coupling, which lowers free atoms of Tl, Pb, Bi and Po, the cohesive energy is too high.", "The states at the Fermi level are averaged over about 0.1 eV.", "A label such as Zr1 counts that element's sites, in the structure's order.", "The formation energy is relative to ω-Zr (lower in r²SCAN than its usual form), α-Ga and rhombohedral Bi.", "Our list of phases has no other structure of this formula, so none was compared."], "values": {"formation_energy_eV_per_atom": -0.527, "energy_above_hull_meV_per_atom": 46, "cohesive_energy_eV_per_atom": 5.04, "band_gap_eV": 0.0, "states_at_fermi_level_per_eV_per_atom": 0.52, "unenhanced_sommerfeld_coefficient_mJ_per_K2_per_mol_of_atoms": 1.23, "density_g_per_cm3": 8.24, "volume_Å3_per_atom": 22.03, "magnetic_order": "none", "formation_energy_with_spin_orbit_eV_per_atom": -0.509, "band_gap_with_spin_orbit_eV": 0.0, "states_at_fermi_level_with_spin_orbit_per_eV_per_atom": 0.53, "dimensions_of_bonding": 3, "is_polar": false, "nearest_neighbours_Å": {"Zr–Zr": 2.75, "Zr–Ga": 2.84, "Zr–Bi": 2.92}, "neighbours": {"Zr1": "3 Ga (2 at 2.84 and 1 at 3.05 Å), 2 Bi at 3.13 Å and 10 Zr (4 at 3.48, 4 at 3.55 and 2 at 3.67 Å)", "Zr2": "3 Bi (2 at 2.92 and 1 at 3.03 Å), 2 Ga at 3.12 Å and 10 Zr (2 at 3.53, 4 at 3.55 and 4 at 3.58 Å)", "Zr3": "8 Zr (2 at 2.75 to 3.01 and 6 at 3.48 to 3.58 Å), 3 Ga at 2.95 Å and 3 Bi at 2.98 Å", "Ga": "9 Zr at 2.84 to 3.12 Å and 2 Bi at 3.41 Å", "Bi": "9 Zr at 2.92 to 3.13 Å and 2 Ga at 3.41 Å"}, "lowest_mixture_of_other_formulas": [{"formula": "Zr6GaBi2", "space_group": "P-62m", "share_of_atoms": 0.723, "formation_energy_eV_per_atom": -0.53, "structure_is_from": "OQMD"}, {"formula": "ZrGa", "space_group": "I4_1/amd", "share_of_atoms": 0.196, "formation_energy_eV_per_atom": -0.724, "structure_is_from": "the Materials Project"}, {"formula": "Zr5GaBi3", "space_group": "P6_3/mcm", "share_of_atoms": 0.08, "formation_energy_eV_per_atom": -0.586, "structure_is_by_analogy": true}], "energy_above_that_mixture_meV_per_atom": 46}, "structure": {"cell": {"a": 8.406, "c": 5.759}, "sites": [["Zr", "3f", 0.2522, 0, 0], ["Zr", "3g", 0.7579, 0, 0.5], ["Zr", "4h", "1/3", "2/3", 0.2387], ["Ga", "3f", 0.6153, 0, 0], ["Bi", "3g", 0.3978, 0, 0.5]], "relaxed_in": "r²SCAN", "before_relaxation": {"source": "a calculated one, made by putting other elements into a structure from the Materials Project or the Crystallography Open Database and relaxing it with the learned potential PET-OMat", "space_group": "P-62m", "cell": {"a": 8.443, "c": 5.76}, "sites": [["Zr", "3f", 0.2494, 0, 0], ["Zr", "3g", 0.7602, 0, 0.5], ["Zr", "4h", "1/3", "2/3", 0.2389], ["Ga", "3f", 0.6144, 0, 0], ["Bi", "3g", 0.3983, 0, 0.5]]}}, "notes_on_the_results": {"notes": ["No lower state came from starting with parallel or opposed spins."]}, "run_times": {"relaxation_and_ground_state": ["The learned potential PET-MAD, first guess at the structure, which DFT may not use (16 atoms): 11 s on 4 vCPUs (AMD EPYC).", "Our DFT code, r²SCAN single point, 7 runs (16 atoms): from 20 s (150 k-points, light settings) to 56 s (150 k-points, spin-polarised, light settings) on 4 vCPUs (AMD EPYC), summing to 4.7 min.", "Our DFT code, r²SCAN single point, 4 runs (spin-polarised, light settings): from 26 s to 50 s (both of those: 32 atoms, 75 k-points) on 16 vCPUs (AMD EPYC), summing to 2.5 min.", "Our DFT code, r²SCAN relaxation, 2 runs (16 atoms): 16 s (175 k-points, 5 steps) and 26 s (324 k-points, 4 steps) on 16 vCPUs (AMD EPYC).", "Our DFT code, r²SCAN single point with band energies (16 atoms, 175 k-points, bands at 78 k-points): 25 s on 16 vCPUs (AMD EPYC).", "Our DFT code, r²SCAN single point with density of states (16 atoms, 80 k-points, 640-point k-mesh for the density of states): 15 s on 16 vCPUs (AMD EPYC).", "Our DFT code, r²SCAN+SOC single point with density of states (16 atoms, 80 k-points, 640-point k-mesh for the density of states): 47 s on 16 vCPUs (AMD EPYC).", "Together these used 93 vCPU-minutes."]}}